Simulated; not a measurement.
{"formula": "GdNiP", "space_group": "P6_3/mmc", "property": "surface energy and work function", "of": {"face": "(1 0 -1 0)", "termination": "0.5 Gd (out of 2 Gd), with Ni (out of NiP) at 1.12 Å, P (out of NiP) at 2.24 Å, 1.5 Gd (out of 2 Gd) at 3.37 Å and NiP at 4.49 Å beneath it as cut"}, "method": {"name": "r²SCAN on a slab", "program": "dft", "known_error": "In our r²SCAN tests on four faces of Fe and Ni, work functions were 0.25 to 1.0 eV too low, and Fe's mean surface energy matched measurement; other magnets' are untested."}, "notes": ["The slab was started in the crystal's magnetic order, and no other was tried at the face.", "The surface stress is rough: in our test on one face of a metal, it went from 0.8 to 1.9 N/m with the mesh and the thickness.", "The moments are sizes, for each element's outermost atoms, however deep those lie. Each is within a sphere whose radius is about 0.4 of its atom's shortest bond, so a change in that bond at the face changes the value by that alone.", "The cut isn't flat, but goes round some atoms.", "The cut breaks 19.5 Gd–Ni (2.98 to 3.00 Å), 19.5 Gd–P (2.98 to 3.00 Å) and 6.5 Ni–P (2.24 Å) bonds per nm², for the two new faces together.", "The slab is bare and stoichiometric. A learned potential (PET-OMat, with Tb for Gd) chose its cut and starting positions, from which r²SCAN relaxed it. A reconstruction may have been missed, and no other thickness was tried.", "The remaining notes are on the crystal's structure and ground state.", "r²SCAN can choose the wrong magnetic order in a metal."], "values": {"surface_energy_J_per_m2": 1.85, "work_function_eV": 2.86, "tensile_surface_stress_averaged_over_directions_N_per_m": -0.5, "outer_atoms_move_out_from_slab_middle_A": {"Gd": -0.32}, "moment_within_spheres_of_topmost_atoms_μB": {"Gd": 7.19}, "their_moment_within_spheres_in_the_crystal_μB": {"Gd": 7.12}}, "structure": {"cell": {"a": 3.887, "c": 15.821}, "sites": [["Gd", "2a", 0, 0, 0], ["Gd", "2b", 0, 0, 0.25], ["Ni", "4f", "1/3", "2/3", 0.1259], ["P", "4f", "1/3", "2/3", 0.624]], "relaxed_in": "r²SCAN", "starting_structure": "a calculated one from the Open Quantum Materials Database", "slab": {"atoms": 48, "thickness_A": 13.5, "surface_cell": {"a": 3.89, "b": 15.82, "gamma": 90.0}}}, "ground_state": {"method": "r²SCAN", "program": "dft", "energy_above_hull_meV_per_atom": 0, "magnetic_order": "ferromagnetic"}, "notes_on_the_results": {"notes": ["Another cut of this face gives 1.87 J/m²."]}, "run_times": {"this_property": ["The learned potential PET-OMat, first guess at the structure, which DFT may not use (12 atoms): 17 s on 4 vCPUs (AMD EPYC).", "The learned potential PET-OMat, screening and relaxations of candidate slabs, 3 runs (at most 96 atoms): from 26 s (1 face) to 3.5 min (13 faces) on 16 vCPUs, summing to 4.8 min.", "r²SCAN relaxation in a fixed cell, 6 runs (spin-polarised, cell with vacuum): from 22 s (12 atoms, 100 k-points, 4 steps) to 4.2 min (60 atoms, 20 k-points, 5 steps) on 16 vCPUs (AMD EPYC), summing to 14 min.", "r²SCAN single point, 8 runs (spin-polarised): from 23 s (12 atoms, 196 k-points, cell with vacuum) to 4.9 min (60 atoms, 42 k-points, cell with vacuum) on 16 vCPUs (AMD EPYC), summing to 18 min.", "r²SCAN single point (12 atoms, 1,092 k-points, spin-polarised): 3.0 min on 16 vCPUs (AMD EPYC).", "r²SCAN single point (24 atoms, 630 k-points, spin-polarised): 6 s on one H100 GPU.", "Together these used 11 vCPU-hours and 6 s of an H100.", "These runs were for 6 cuts of its faces together."]}}